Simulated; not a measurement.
{"material": "amorphous Tb₀.₈Si₀.₂O₁.₆ on GaN", "family": "amorphous insulators on GaN and silicon carbide", "design": {"channel": "GaN", "host": "Tb", "guest": "Si", "share": 0.2, "nitrogen": 0}, "what": "one cell of amorphous Tb₀.₈Si₀.₂O₁.₆", "formula": "Tb32O64Si8", "method": "Quenched from the melt with the learned potential PET-MAD, which also gave the vibrations, and relaxed with its cell in r²SCAN (our DFT code). The gap with vibrations is from one snapshot, so its difference from the gap at rest is noisy. A gap is at Γ. It passes over one filled level for every 20 anions, and up to as many empty ones that are spread over fewer than ten atoms. The optical permittivity is from r²SCAN in VASP.", "check_against_measurements": {"summary": "Barriers for holes were compared with 18 photoemission values from three groups, mostly of simple oxides on GaN. A change of insulator within one group's values was 0.63 eV off, against 1.03 eV for predicting no change, but among the metal oxides alone it was hardly better than predicting no change. Barriers for electrons failed the same check (1.6 eV off, no better than no change), and oxynitrides, the interface's own dipole and the other properties are unchecked.", "properties": {"barrier for holes": {"bar": "missed, with an error in a change of 0.63 eV, where 0.5 was allowed and predicting no change gives 1.03", "least_change_taken_as_resolved": "0.65 eV"}}, "failed": {"barrier for electrons": "an error in a change of 1.63 eV, against a bar of 0.50 and 1.60 for predicting no change"}}, "known_limit": "Against 12 measured cases on GaN and SiC, ten of this method's conduction edges were within about 0.8 eV, as often high as low. MgO's was about 3 eV too low, and that of an oxide of Al and Ti 1.5 eV too high. So a change in the barrier for electrons between insulators was no better than predicting none. Where our DFT code holds a lanthanide's 4f shell in the core, it uses pslibrary's PAW files with an added f projector. That projector was set by agreement with VASP, so a repeat in VASP isn't wholly independent.", "caveats": ["The learned potential treated Tb as Y. DFT has Tb with its 4f shell in the core, so the edges leave out any 4f levels.", "By our own rule, a cell is partly crystallised if its cations' strongest Bragg peak is over half a perfect crystal's. Glassy ones have 0.15 to 0.4 of it, and some lie between.", "The hybrid's gaps of these glasses can miss those of real films by about 2 eV either way. Silica's is 9.9 eV against a measured 8.9 (Afanas'ev and Stesmans, 2000), and MgO's barriers on GaN are 2.3 eV for holes and 0.1 for electrons, against a measured 1.2 and 2.8 (Supardan and colleagues, 2019)."], "quench_ps": 14.1, "partly_crystallised": false, "density_g_cm3": 6.915, "optical_permittivity_zz": 3.542, "gap_ev": {"r2scan": 4.215, "hse06": 5.223, "dielectric_dependent_pbe0": 6.254, "dielectric_dependent_pbe0_with_vibrations": 6.028}, "cations": {"Si": {"anions_around": 4.0, "median_bond_angstrom": 1.623}, "Tb": {"anions_around": 6.5, "median_bond_angstrom": 2.329}}, "largest_force_left_ev_angstrom": 0.012, "structure_from_learned_potential": {"lattice_angstrom": [[11.565, 0.0, 0.0], [0.0, 11.565, 0.0], [0.0, 0.0, 11.565]], "sites_fractional": [["O", 0.3849, 0.4064, 0.2627], ["O", 0.5274, 0.5568, 0.8004], ["Tb", 0.8557, 0.6479, 0.0338], ["O", 0.9128, 0.8161, 0.107], ["Si", 0.6631, 0.1884, 0.3591], ["Tb", 0.5565, 0.4963, 0.16], ["O", 0.1862, 0.602, 0.7651], ["O", 0.0246, 0.9944, 0.1826], ["Tb", 0.5872, 0.9358, 0.2019], ["O", 0.3329, 0.4144, 0.6926], ["O", 0.1144, 0.2951, 0.6382], ["Tb", 0.5211, 0.8627, 0.6621], ["Tb", 0.9237, 0.1676, 0.1669], ["O", 0.6867, 0.5635, 0.0471], ["O", 0.3091, 0.1802, 0.1483], ["Tb", 0.2379, 0.3719, 0.5287], ["Tb", 0.8696, 0.4674, 0.2992], ["O", 0.756, 0.3076, 0.5548], ["Tb", 0.0783, 0.6965, 0.2593], ["O", 0.2171, 0.4363, 0.9817], ["Tb", 0.6444, 0.2087, 0.1041], ["Tb", 0.3929, 0.1452, 0.6714], ["Si", 0.9044, 0.9181, 0.2033], ["Si", 0.0983, 0.1201, 0.9533], ["O", 0.3812, 0.9966, 0.813], ["Tb", 0.7768, 0.8997, 0.4746], ["O", 0.0078, 0.3386, 0.2241], ["O", 0.5777, 0.4612, 0.5746], ["Tb", 0.6205, 0.6596, 0.4135], ["O", 0.0357, 0.865, 0.7847], ["O", 0.8003, 0.6498, 0.84], ["Tb", 0.0648, 0.8644, 0.9694], ["O", 0.25, 0.8072, 0.8663], ["Si", 0.0521, 0.2899, 0.3503], ["O", 0.1913, 0.3073, 0.3448], ["O", 0.558, 0.0626, 0.0441], ["Tb", 0.9372, 0.3477, 0.6204], ["Si", 0.3479, 0.5297, 0.3246], ["O", 0.7942, 0.7076, 0.5102], ["O", 0.0166, 0.7091, 0.5993], ["O", 0.9487, 0.5725, 0.1727], ["Si", 0.9188, 0.6433, 0.5245], ["Tb", 0.3757, 0.2011, 0.3337], ["O", 0.2434, 0.0605, 0.3588], ["Tb", 0.6991, 0.5658, 0.7021], ["O", 0.4011, 0.9042, 0.2683], ["O", 0.3779, 0.9055, 0.027], ["Tb", 0.1902, 0.3578, 0.8082], ["O", 0.6899, 0.524, 0.3006], ["O", 0.7125, 0.3928, 0.7989], ["O", 0.9927, 0.4228, 0.8043], ["O", 0.2371, 0.5824, 0.2546], ["Tb", 0.1759, 0.7898, 0.6796], ["Tb", 0.0245, 0.0409, 0.7179], ["O", 0.5669, 0.7756, 0.1147], ["O", 0.4782, 0.8021, 0.8403], ["O", 0.7544, 0.2546, 0.273], ["O", 0.8824, 0.5344, 0.6123], ["O", 0.5693, 0.2379, 0.6587], ["Tb", 0.0598, 0.9916, 0.4258], ["O", 0.6377, 0.837, 0.3645], ["O", 0.0742, 0.224, 0.0437], ["O", 0.9941, 0.377, 0.4417], ["Tb", 0.9854, 0.6146, 0.7758], ["Tb", 0.3882, 0.1093, 0.9834], ["O", 0.3312, 0.5287, 0.4637], ["O", 0.716, 0.0899, 0.4404], ["O", 0.1882, 0.778, 0.1104], ["O", 0.1911, 0.0263, 0.0028], ["O", 0.1624, 0.963, 0.5868], ["Tb", 0.3236, 0.9088, 0.4518], ["O", 0.5769, 0.2798, 0.4285], ["Tb", 0.5247, 0.3718, 0.8417], ["Si", 0.6164, 0.3292, 0.5571], ["O", 0.0029, 0.1608, 0.3555], ["Tb", 0.2031, 0.3428, 0.1403], ["O", 0.3495, 0.2327, 0.5146], ["Tb", 0.2243, 0.6224, 0.9524], ["O", 0.3885, 0.2383, 0.8463], ["O", 0.0333, 0.6687, 0.9499], ["O", 0.983, 0.0456, 0.9269], ["Tb", 0.5713, 0.6785, 0.9506], ["O", 0.8853, 0.1915, 0.7349], ["O", 0.8125, 0.238, 0.0367], ["Tb", 0.3808, 0.7443, 0.1633], ["O", 0.9154, 0.017, 0.5617], ["O", 0.4584, 0.6177, 0.2981], ["O", 0.4153, 0.608, 0.0346], ["O", 0.6879, 0.9428, 0.6418], ["Tb", 0.7458, 0.119, 0.6291], ["O", 0.444, 0.0009, 0.5621], ["O", 0.3468, 0.7689, 0.5951], ["Si", 0.3695, 0.8779, 0.8896], ["O", 0.165, 0.8424, 0.3489], ["O", 0.5631, 0.1334, 0.2728], ["Tb", 0.4096, 0.5832, 0.6428], ["O", 0.1453, 0.1675, 0.8302], ["O", 0.5445, 0.3468, 0.0345], ["O", 0.795, 0.0051, 0.188], ["Tb", 0.8576, 0.3116, 0.8776], ["O", 0.9658, 0.6062, 0.3993], ["O", 0.5724, 0.6876, 0.5991], ["Tb", 0.2293, 0.9741, 0.1893], ["O", 0.9178, 0.8706, 0.3355]]}, "structure_after_r2scan": {"lattice_angstrom": [[11.098, 0.04, 0.342], [0.04, 11.804, 0.02], [0.342, 0.02, 11.623]], "sites_fractional": [["O", 0.3955, 0.4088, 0.2533], ["O", 0.512, 0.5559, 0.7779], ["Tb", 0.8307, 0.6521, 0.0986], ["O", 0.9295, 0.8083, 0.1519], ["Si", 0.6681, 0.1722, 0.3509], ["Tb", 0.5644, 0.4877, 0.1365], ["O", 0.1785, 0.6285, 0.7649], ["O", 0.0444, 0.9917, 0.1867], ["Tb", 0.6115, 0.9218, 0.1805], ["O", 0.3142, 0.4218, 0.7034], ["O", 0.0992, 0.2947, 0.6633], ["Tb", 0.5042, 0.8665, 0.6685], ["Tb", 0.9343, 0.1682, 0.1532], ["O", 0.7165, 0.5307, 0.0091], ["O", 0.3303, 0.1728, 0.1484], ["Tb", 0.2198, 0.3733, 0.5384], ["Tb", 0.8893, 0.465, 0.3149], ["O", 0.7655, 0.3021, 0.5264], ["Tb", 0.082, 0.706, 0.2697], ["O", 0.2228, 0.4455, 0.9857], ["Tb", 0.646, 0.2017, 0.0986], ["Tb", 0.3111, 0.1142, 0.6718], ["Si", 0.92, 0.9243, 0.2265], ["Si", 0.1119, 0.1142, 0.9539], ["O", 0.386, 0.9812, 0.8151], ["Tb", 0.7693, 0.8987, 0.4875], ["O", 0.0197, 0.3313, 0.2294], ["O", 0.6024, 0.4717, 0.5198], ["Tb", 0.6237, 0.6575, 0.3991], ["O", 0.0025, 0.8706, 0.809], ["O", 0.7625, 0.6687, 0.8069], ["Tb", 0.0535, 0.8669, 0.9883], ["O", 0.2296, 0.8169, 0.8799], ["Si", 0.0604, 0.2802, 0.3547], ["O", 0.2051, 0.3012, 0.3444], ["O", 0.5793, 0.0523, 0.0306], ["Tb", 0.9125, 0.3493, 0.6474], ["Si", 0.355, 0.5268, 0.3241], ["O", 0.7907, 0.6987, 0.5078], ["O", 0.005, 0.7298, 0.6039], ["O", 0.9726, 0.5684, 0.1875], ["Si", 0.9244, 0.6469, 0.5308], ["Tb", 0.3839, 0.2006, 0.3465], ["O", 0.2675, 0.0516, 0.3654], ["Tb", 0.6844, 0.5764, 0.6656], ["O", 0.4211, 0.8839, 0.2514], ["O", 0.3914, 0.8913, 0.0298], ["Tb", 0.1714, 0.3443, 0.8292], ["O", 0.7225, 0.5495, 0.2562], ["O", 0.708, 0.4069, 0.7559], ["O", 0.9712, 0.4399, 0.8256], ["O", 0.2468, 0.5881, 0.2576], ["Tb", 0.1572, 0.8115, 0.6927], ["Tb", 0.9834, 0.0469, 0.7412], ["O", 0.6491, 0.7606, 0.0875], ["O", 0.4595, 0.7785, 0.8392], ["O", 0.7633, 0.2388, 0.263], ["O", 0.8915, 0.54, 0.6172], ["O", 0.5609, 0.2663, 0.6403], ["Tb", 0.0697, 0.9986, 0.4457], ["O", 0.6434, 0.8352, 0.357], ["O", 0.1087, 0.2313, 0.0266], ["O", 0.0076, 0.364, 0.4552], ["Tb", 0.9577, 0.6319, 0.7867], ["Tb", 0.4034, 0.105, 0.9722], ["O", 0.331, 0.5222, 0.4628], ["O", 0.7127, 0.0813, 0.4408], ["O", 0.1909, 0.7628, 0.107], ["O", 0.209, 0.025, 0.0016], ["O", 0.156, 0.9945, 0.6195], ["Tb", 0.3534, 0.8943, 0.4355], ["O", 0.5763, 0.2712, 0.4131], ["Tb", 0.4999, 0.3689, 0.8001], ["Si", 0.623, 0.3367, 0.5301], ["O", 0.0146, 0.1528, 0.3545], ["Tb", 0.2236, 0.3404, 0.1401], ["O", 0.3298, 0.23, 0.5272], ["Tb", 0.1947, 0.624, 0.955], ["O", 0.3655, 0.2293, 0.8391], ["O", 0.001, 0.675, 0.9638], ["O", 0.9822, 0.0529, 0.9664], ["Tb", 0.5977, 0.6744, 0.9229], ["O", 0.8516, 0.1924, 0.7439], ["O", 0.8217, 0.2461, 0.0308], ["Tb", 0.3782, 0.7281, 0.1583], ["O", 0.9064, 0.0184, 0.5717], ["O", 0.4703, 0.6117, 0.2903], ["O", 0.45, 0.5987, 0.0412], ["O", 0.6754, 0.9476, 0.6525], ["Tb", 0.7212, 0.1273, 0.6299], ["O", 0.4306, 0.0017, 0.5653], ["O", 0.3279, 0.7804, 0.5941], ["Si", 0.3623, 0.8685, 0.8971], ["O", 0.1805, 0.8469, 0.3554], ["O", 0.5685, 0.1153, 0.2689], ["Tb", 0.3739, 0.5991, 0.6504], ["O", 0.1425, 0.1416, 0.8192], ["O", 0.564, 0.3374, 0.0022], ["O", 0.8079, 0.0042, 0.195], ["Tb", 0.7981, 0.3852, 0.9122], ["O", 0.9859, 0.6027, 0.4112], ["O", 0.5506, 0.6968, 0.5807], ["Tb", 0.2508, 0.9788, 0.1907], ["O", 0.93, 0.8857, 0.3594]]}, "run_times": ["r²SCAN and HSE06 on the channel's crystal in our DFT code (4 atoms): 11 s on 16 vCPUs (Intel Xeon).", "melt, quench and vibrations of the glass with PET-MAD, 6 runs (104 atoms): 1,886 to 2,023 s each on 4 vCPUs (AMD EPYC).", "r²SCAN relaxation of the glass in our DFT code, 6 runs (104 atoms): 145 to 637 s each on 16 vCPUs (AMD EPYC, Intel Xeon).", "levels of the glass in our DFT code, once with HSE06 and twice with dielectric-dependent PBE0, 6 runs (104 atoms): 287 to 531 s each on 16 vCPUs (Intel Xeon).", "melt and quench of the insulator on the channel with PET-MAD, 10 runs (281 atoms): 754 to 1,422 s each on 16 vCPUs (AMD EPYC, Intel Xeon).", "r²SCAN relaxation of the stack in our DFT code, 10 runs (371 atoms): 387 to 1,198 s each on 16 vCPUs (Intel Xeon)."]}